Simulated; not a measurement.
{"formula": "La2RhIr", "space_group": "P2_1/m", "property": "electric field gradients and quadrupole couplings", "method": {"name": "r²SCAN", "program": "dft", "known_error": "These runs use's own PAW data, which differ from the ground state's."}, "notes": ["The gradients are for atoms at rest. Vzz is the tensor's principal value of largest size. A coupling is the size of eQVzz/h, for the isotope's tabulated quadrupole moment Q (Stone, IAEA, INDC(NDS)-0833, 2021). A site's number counts its element's sites in the structure's order.", "Spin–orbit coupling is left out, which can move the gradients at and beside Ir. In our tests it moved some heavy elements' by next to nothing, and Bi's in Bi₂Se₃ by over half."], "caution": "Some of these results are doubtful; see the notes after them.", "values": {"sites": {"La1": {"Vzz_1e21_V_per_m2": -4.14, "asymmetry": 0.69, "isotope": "139La", "quadrupole_coupling_size_MHz": 20.6, "highest_NQR_line_MHz": 4.19}, "La2": {"Vzz_1e21_V_per_m2": 5.84, "asymmetry": 0.33, "isotope": "139La", "quadrupole_coupling_size_MHz": 29.1, "highest_NQR_line_MHz": 6.16}, "Rh": {"Vzz_1e21_V_per_m2": 6.29, "asymmetry": 0.12}, "Ir": {"Vzz_1e21_V_per_m2": 18.8, "asymmetry": 0.58, "Vzz_axis": "along c", "isotope": "191Ir", "quadrupole_coupling_size_MHz": 371, "highest_NQR_line_MHz": 196}}}, "structure": {"cell": {"a": 6.025, "b": 4.179, "c": 8.011, "beta": 109.69}, "sites": [["La", "2e", 0.2206, 0.25, 0.4265], ["La", "2e", 0.2204, 0.25, 0.934], ["Rh", "2e", 0.6794, 0.25, 0.2937], ["Ir", "2e", 0.6661, 0.25, 0.7913]], "relaxed_in": "r²SCAN", "starting_structure": "a calculated one from the Alexandria database"}, "ground_state": {"method": "r²SCAN", "program": "dft", "energy_above_hull_meV_per_atom": 41, "magnetic_order": "none"}, "notes_on_the_results": {"notes": ["By Löwdin's projections in the DFT code, Ir's d orbitals hold 8.16 electrons, and dxy + dx²−y² − (dxz + dyz)/2 − dz² is −0.05, with z along the axis of Vzz. These counts move charge from anions to cations, so they compare only between sites with like neighbours, and to about 0.03 electron. A positive imbalance makes Vzz more positive, but uneven p orbitals, which aren't counted, often outweigh it.", "The gradient at Ir is less sure than the known error says.", "At La1, La2 and Rh, a coarser mesh of k-points may change the gradient by up to a quarter, or by 0.04 × 10²¹ V/m² where it is small."]}, "run_times": {"this_property": ["r²SCAN single point with electric field gradients (8 atoms, 2,100 k-points): 1.7 min on 16 vCPUs (Intel Xeon).", "r²SCAN single point with electric field gradients on a coarser k-mesh as a check (8 atoms, 972 k-points): 88 s on 4 vCPUs (Intel Xeon).", "r²SCAN single point (8 atoms, 480 k-points): 15 s on 16 vCPUs (AMD EPYC).", "Together these used 37 vCPU-minutes."]}}